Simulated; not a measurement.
{"formula": "Cu2Au5Zn2", "space_group": "C2/m", "property": "Mössbauer parameters", "of": {"nucleus": "197Au"}, "method": {"name": "r²SCAN", "program": "dft", "known_error": "Those of linear gold(I) were 11 to 38% too small, and those of square-planar gold(III) up to 1.9 mm/s off, most of all where the measured one is near zero."}, "notes": ["Spin–orbit coupling is left out, which can move the gradients at and beside Au. In our tests it moved some heavy elements' by next to nothing, and Bi's in Bi₂Se₃ by over half."], "caution": "Some of these results are doubtful; see the notes after them.", "structure": {"cell": {"a": 12.879, "b": 4.374, "c": 5.318, "beta": 107.3}, "sites": [["Cu", "4i", 0.2066, 0, 0.2615], ["Au", "2a", 0, 0, 0], ["Au", "4i", 0.1736, 0, 0.7298], ["Au", "4i", 0.4071, 0, 0.615], ["Zn", "4i", 0.3829, 0, 0.0807]], "relaxed_in": "r²SCAN", "starting_structure": "a calculated one from the Alexandria database"}, "values": {"sites": {"Au1": {"isomer_shift_mm_per_s": null, "quadrupole_splitting_mm_per_s": -1.49, "Vzz_1e21_V_per_m2": -13.2, "asymmetry": 0.62, "Vzz_axis": "towards a neighbouring Cu"}, "Au2": {"isomer_shift_mm_per_s": null, "quadrupole_splitting_mm_per_s": 1.46, "Vzz_1e21_V_per_m2": 13.5, "asymmetry": 0.35, "Vzz_axis": "towards a neighbouring Zn"}, "Au3": {"isomer_shift_mm_per_s": null, "quadrupole_splitting_mm_per_s": 0.85, "Vzz_1e21_V_per_m2": 7.7, "asymmetry": 0.51, "Vzz_axis": "at 52° to its shortest bond (to Zn)"}}}, "ground_state": {"method": "r²SCAN", "program": "dft", "energy_above_hull_meV_per_atom": 25, "magnetic_order": "none"}, "notes_on_the_results": {"notes": ["The parameters are for atoms at rest. Velocities are for the γ ray of 77.3 keV. The splitting has the sign of eQVzz, for the ground level's tabulated quadrupole moment Q of +547 mb (Stone, IAEA, INDC(NDS)-0833, 2021). A site's number counts its element's sites in the structure's order.", "At Au1 the isomer shift comes out as +1.21 mm/s.", "At Au2 the isomer shift comes out as +2.30 mm/s.", "At Au3 the isomer shift comes out as +1.49 mm/s.", "At Au3, a coarser mesh of k-points changes the quadrupole splitting by 0.05 mm/s.", "By Löwdin's projections in the DFT code, Au1's d orbitals hold 9.78 electrons, and dxy + dx²−y² − (dxz + dyz)/2 − dz² is +0.02, with z along the axis of Vzz; Au2's d orbitals hold 9.78 electrons, and dxy + dx²−y² − (dxz + dyz)/2 − dz² is −0.04, with z along the axis of Vzz; Au3's d orbitals hold 9.78 electrons, and dxy + dx²−y² − (dxz + dyz)/2 − dz² is −0.01, with z along the axis of Vzz. These counts move charge from anions to cations, so they compare only between sites with like neighbours, and to about 0.03 electron. A positive imbalance makes Vzz more positive, but uneven p orbitals, which aren't counted, often outweigh it.", "The isomer shift is against a source in Pt, from the density at the nucleus by a straight line that is fitted to the measured shifts of 12 sites. It misses those by nearly a fifth of their range, so the shift isn't given as a value."]}, "run_times": {"this_property": ["r²SCAN single point with electric field gradients (9 atoms, 3,087 k-points): 76 s on 16 vCPUs (Intel Xeon).", "r²SCAN single point with electric field gradients on a coarser k-mesh as a check (9 atoms, 1,500 k-points): 53 s on 16 vCPUs (Intel Xeon).", "r²SCAN single point (9 atoms, 588 k-points): 19 s on 16 vCPUs (AMD EPYC).", "Together these used 39 vCPU-minutes."]}}